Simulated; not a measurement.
{"formula": "NaTlSr2Br6", "space_group": "R3", "property": "relaxed structure and formation energy", "method": {"name": "r²SCAN+rVV10", "program": "our DFT code"}, "notes": ["A learned potential took the relaxation's first steps, and DFT finished it. No distortion of lower symmetry was looked for, except any that an order of spins or orbitals brings, so the crystal may be unstable against one.", "The values with spin–orbit coupling rest on a further run, with no atom moved. All the others leave it out. In our tests on six compounds, our DFT code and VASP differed by 0.01 eV per atom on average in the coupling's effect on the formation energy.", "The hull is built from a list of measured and predicted phases of these elements, in the same method. Most of those were relaxed by a learned potential and then loosely by DFT, which in a few left the potential's cell as it was.", "Without spin–orbit coupling, which lowers free atoms of Tl, Pb, Bi and Po, the cohesive energy is too high.", "A label such as Sr1 counts that element's sites, in the structure's order.", "The formation energy is relative to bcc Na, hcp Tl, fcc Sr (ferromagnetic in r²SCAN+rVV10, unlike the real metal; the moments lower that metal by about 8 meV per Sr atom) and solid Br₂.", "Our list of phases has no other structure of this formula, so none was compared.", "Without spin–orbit coupling, the gap in r²SCAN+rVV10 of a halide of Tl or Pb is typically about 10% too narrow.", "With spin–orbit coupling a gap in r²SCAN+rVV10 is usually too narrow, so it needn't be nearer the real one than the gap without."], "structure": {"cell": {"a": 7.783, "c": 20.471}, "sites": [["Na", "3a", 0, 0, 0], ["Tl", "3a", 0, 0, 0.4863], ["Sr", "3a", 0, 0, 0.2001], ["Sr", "3a", 0, 0, 0.691], ["Br", "9b", 0.0164, 0.3529, 0.2681], ["Br", "9b", 0.0657, 0.7061, 0.7657]], "relaxed_in": "r²SCAN+rVV10", "before_relaxation": {"source": "a calculated one from the Alexandria database", "space_group": "R3", "cell": {"a": 7.902, "c": 21.018}, "sites": [["Na", "3a", 0, 0, 0], ["Tl", "3a", 0, 0, 0.4886], ["Sr", "3a", 0, 0, 0.1991], ["Sr", "3a", 0, 0, 0.6922], ["Br", "9b", 0.0227, 0.3507, 0.2698], ["Br", "9b", 0.0661, 0.7065, 0.7661]]}}, "values": {"formation_energy_eV_per_atom": -1.951, "energy_above_hull_meV_per_atom": 68, "cohesive_energy_eV_per_atom": 3.58, "band_gap_eV": 4.34, "gap_is_direct": true, "least_direct_gap_eV": 4.34, "density_g_per_cm3": 4.09, "volume_Å3_per_atom": 35.8, "magnetic_order": "none", "formation_energy_with_spin_orbit_eV_per_atom": -1.93, "band_gap_with_spin_orbit_eV": 4.08, "least_direct_gap_with_spin_orbit_eV": 4.08, "dimensions_of_bonding": 3, "is_polar": true, "nearest_neighbours_Å": {"Na–Br": 2.97, "Sr–Br": 3.0, "Tl–Br": 3.2}, "neighbours": {"Na": "6 Br (3 at 2.97 and 3 at 3.03 Å) [NaBr₆ octahedron, angles 80 to 101°]", "Tl": "6 Br (3 at 3.20 and 3 at 3.40 Å) [TlBr₆ octahedron, angles 77 to 109°]", "Sr1": "6 Br (3 at 3.02 and 3 at 3.06 Å) [SrBr₆ octahedron, angles 79 to 101°]", "Sr2": "6 Br (3 at 3.00 and 3 at 3.06 Å) [SrBr₆ octahedron, angles 82 to 96°]", "Br1": "1 Na at 2.97 Å, 2 Sr at 3.02 and 3.06 Å and 1 Tl at 3.40 Å", "Br2": "2 Sr at 3.00 and 3.06 Å, 1 Na at 3.03 Å and 1 Tl at 3.20 Å"}, "lowest_mixture_of_other_formulas": [{"formula": "TlSr2Br5", "space_group": "P2_1/c", "share_of_atoms": 0.8, "formation_energy_eV_per_atom": -2.073, "structure_is_from": "the Materials Project"}, {"formula": "NaBr", "space_group": "Fm-3m", "share_of_atoms": 0.2, "formation_energy_eV_per_atom": -1.8, "structure_is_from": "the Materials Project"}], "energy_above_that_mixture_meV_per_atom": 68}, "notes_on_the_results": {"notes": ["Through its 6 Br, Na shares a face with 1 Sr, edges with 3 Sr, and corners with 6 Tl and 3 Sr. Through its 6 Br, Tl shares a face with 1 Sr, edges with 3 Sr, and corners with 6 Na and 3 Sr. Through its 6 Br, Sr1 shares a face with 1 Na, edges with 3 Tl, and corners with 3 Na and 6 Sr (Sr–Br–Sr 131 to 144°). Through its 6 Br, Sr2 shares a face with 1 Tl, edges with 3 Na, and corners with 3 Tl and 6 Sr (Sr–Br–Sr 131 to 144°).", "No moments survive from a start with parallel spins.", "The band gap is direct, at the zone-boundary point k = (0, 0, 1.5). Here k is in the reciprocal axes of the conventional cell."], "on_the_method": {"known_error": "On compounds with a large volume per atom in our tests, it missed measured formation enthalpies by 0.06 eV per atom and volumes by 1.7% on average. Its competing phases and elements may have used any of our builds. Put on one zero, their energies agreed within 0.13 meV per atom in nine of ten, but about one magnetic run in fifty ended in another state."}}, "run_times": {"relaxation_and_ground_state": ["The learned potential PET-MAD, first guess at the structure, which DFT may not use (10 atoms): 21 s on 4 vCPUs (AMD EPYC).", "Our DFT code, r²SCAN+rVV10 single point, 2 runs (10 atoms): 12 s (16 k-points) and 23 s (3×3×3 k-mesh, spin-polarised) on 4 vCPUs (Intel Xeon).", "Our DFT code, r²SCAN+rVV10 relaxation (10 atoms, 3×3×3 k-mesh, 6 steps): 39 s on 4 vCPUs (Intel Xeon).", "Our DFT code, r²SCAN+rVV10 relaxation (10 atoms, 5×5×5 k-mesh, 2 steps): 12 s on 16 vCPUs (Intel Xeon).", "Our DFT code, r²SCAN+rVV10 single point with band energies (10 atoms, 3×3×3 k-mesh, bands at 53 k-points): 12 s on 16 vCPUs (Intel Xeon).", "Our DFT code, r²SCAN+rVV10 single point with band energies (10 atoms, 3×3×3 k-mesh, bands at 4 k-points): 17 s on 4 vCPUs (Intel Xeon).", "Our DFT code, r²SCAN+rVV10+SOC single point with band energies, 2 runs (10 atoms, 16 k-points): 11 s (bands at 10 k-points) and 13 s (with a search for the band edges over many further k-points) on 16 vCPUs (Intel Xeon).", "Together these used 20 vCPU-minutes."]}}